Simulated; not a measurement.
{"kind": "the pinning of a ferroelectric domain wall by a point defect", "material": "AlN", "phase": "wurtzite (P6₃mc), whose non-polar parent has flat hexagonal layers. That phase is assumed, and needn't be the stable one, nor switch in practice", "condition": "on its own relaxed lattice", "wall": "180° wall on (10-10), the zigzag inversion boundary IDB*", "defect": "Si in place of Al, with a charge of +1", "site": "at (0.333, 0.667, 0) of the non-polar parent's cell", "method": "Plane-wave PAW DFT at 0 K, with no applied field and no zero-point energy, in our DFT code, whose builds are named with the runs below. The main method is r²SCAN+rVV10, on whose forces the structures were relaxed. The periodic cell has 432 sites and two walls, and is 24 Å long. Its vectors are held at the clean cell's, midway through a step. The defect repeats every 12.4 Å along the wall, one to 185 Å², and every energy is for that area. A uniform background balances its charge, with no correction. Its images make a charged sheet, whose field can attract a wall that is more polarisable than a domain. One wall was put at 4 places, 2.7 Å apart. At each, the defect began on its own site, wherever the switching had carried that, and its diffusion wasn't searched. Deep in a domain the defect lies 7.2 Å or more from either wall. Each time DFT relaxed it, the learned potential PET-MAD then relaxed 11 shaken copies, and DFT tried the lowest other forms that it found, and those from the wall's other places, if any. A wall's stated distance leaves out any slide or lean of under a fifth of a step. At its lowest place, the host's moves and any empty site count from a clean cell whose wall lies only about there, which can shift them by 0.1 Å or more. A climbing elastic band joins each place to the next. It began on the clean wall's path, and on another too where PET-MAD found a lower one from other orders of the moving rows. The wall was held flat, so that all the rows of atoms in one plane reverse together, and PET-MAD proposed the band's steps. A wall that moves row by row meets lower barriers. The values in r²SCAN, PBEsol, LDA and HSE06 are single points on the main method's structures, stretched to each one's own lattice, which tend to agree better than separate relaxations would. Our DFT code's energies are on a shifted 2×2×1 k-mesh, at a cutoff of 540 eV (510 in HSE06). Its search for lower electronic states was on for each of those points, which were closed shells, without spin.", "numerical_checks": "For 55 cases in AlN, GaN and ZnO, a cell of 1.5 or 2 times the area, with longer columns, changed 54 bindings by 0.012 eV on average (7% of their mean size, and 0.15 eV at most, though some under 0.04 eV rose by half or more), and one by 0.22 eV, or 46% (GaN's N vacancy with a charge of +3, which took another form in the wider cell). But the barrier through the defect, less the clean wall's, fell in 46 of the 47 that have one, on average by about 100% of its mean size, and in nine enough to change its sign. For three defects in PbTiO₃, at 2.25 times the area, those two changes were 27% and 87%. For six at HfO₂'s Pbca wall, at twice the area, they were 7% and 104%, and for a charged vacancy the second changed sign. At another of HfO₂'s (010) walls three bindings fell by 8 to 38%, most for a charged vacancy that had held the wall partway through a step. So barriers, and such bindings, hold only for the cell that is named. Other walls of fluorites, and the niobates, hadn't been compared so. In 16 cases VASP's bindings on the same structures differed by 4% on average. Three times as many shaken copies changed none of 15 defects in AlN, HfO₂ and PbTiO₃ by over 1 meV, but shakes can miss a lower form altogether. Only fluorites can have had such starts, and the method says if they did. ", "series": ["The 180° wall on (10-10), the zigzag inversion boundary IDB*, in AlN, on its own relaxed lattice, with a defect at (0.333, 0.667, 0) of the non-polar parent's cell, in a supercell of 432 sites, changing the defect", "The 180° wall on (10-10), the zigzag inversion boundary IDB*, in AlN, with Si in place of Al, with a charge of +1, at (0.333, 0.667, 0) of the non-polar parent's cell, changing the cell's width"], "lab_check": "No measured barrier or binding energy was found, nor any directly measured wall energy, so those are unchecked. The main method met five of six marks on walls' structure and gap, which were set beforehand. At GaN's (10-10) wall one domain's Ga layers lie 7.5 pm along c from the other's N layers, against a measured 8 ± 1 (7% less), and the wall expands by 4.7 pm, against 0 ± 4, which is the miss (1.7% of the planes' spacing; Labat et al., doi:10.1021/acsnano.5b03857). That plane is lower than (11-20), as is seen. The gap there is unchanged within 0.4%, where luminescence suggests a fall of 0.55% (arXiv:1607.04036). That met its mark only barely, so small changes of a gap shouldn't be trusted. In GaN with 31% Sc, the steps between facing columns are 2% larger for the metals, and 15% smaller for N, than those imaged in a film that its authors modelled at that share (arXiv:2312.08645).", "frame": "The wall lies in the xy plane, with the domain A above it and B below, and a step moves it upwards, so that B grows. From the non-polar parent, A's cations are shifted against its anions towards +x, and B's towards −x, and at a 90° wall both towards +z as well. A row is a line of atoms along x.", "meanings": "The binding energy is how far the lowest of the wall's places lies below the defect deep in the domain that it prefers. It's about zero or negative for a defect that repels the wall. The highest climb is the largest rise from any place to a later one as the wall passes, where steps beyond those calculated are taken to have the clean barrier.", "binding_energy_eV": {"r²SCAN+rVV10": 0.097, "r²SCAN": 0.096, "PBEsol": 0.093, "LDA": 0.095, "HSE06": 0.097}, "energy_deep_in_B_less_that_deep_in_A_eV": {"r²SCAN+rVV10": 0.0, "r²SCAN": 0.0, "PBEsol": 0.0, "LDA": 0.0, "HSE06": 0.0}, "clean_wall's_barrier_eV": {"r²SCAN+rVV10": 6.034, "r²SCAN": 6.017, "PBEsol": 5.594, "LDA": 5.791, "HSE06": 5.947}, "barrier_of_the_step_through_the_defect_upwards_and_downwards_eV": {"r²SCAN+rVV10": [6.087, 6.227], "r²SCAN": [6.066, 6.202], "PBEsol": [5.648, 5.785], "LDA": [5.837, 5.981], "HSE06": [6.001, 6.14]}, "highest_climb_to_pass_the_defect_upwards_and_downwards_eV": {"r²SCAN+rVV10": [6.131, 6.227], "r²SCAN": [6.113, 6.202], "PBEsol": [5.691, 5.785], "LDA": [5.886, 5.981], "HSE06": [6.044, 6.14]}, "agreement": "The methods agree on the sign of the defect's binding energy to the wall, and span 4% of the largest value. The methods agree on the sign of the barrier of the step through the defect, as the mean of its two directions, less the clean wall's, and span 4% of the largest value. The methods agree on the sign of the highest climb to pass the defect, in the harder direction, less the clean wall's barrier, and span 3% of the largest value.", "as_the_wall_passes": {"states": ["defect deep in A", "wall 3.6 Å below the defect", "top of band 1", "wall 0.9 Å below the defect", "top of band 2", "wall 1.8 Å above the defect", "top of band 3", "wall 4.5 Å above the defect", "defect deep in B"], "energies_eV": {"r²SCAN+rVV10": [0.0, 0.032, 5.919, 0.043, 6.13, -0.097, 6.015, -0.016, 0.0], "r²SCAN": [0.0, 0.032, 5.902, 0.04, 6.106, -0.096, 5.997, -0.016, 0.0], "PBEsol": [0.0, 0.028, 5.479, 0.043, 5.691, -0.094, 5.576, -0.014, 0.0], "LDA": [0.0, 0.028, 5.672, 0.048, 5.886, -0.095, 5.772, -0.014, 0.0], "HSE06": [0.0, 0.031, 5.829, 0.041, 6.042, -0.097, 5.925, -0.015, 0.0]}}, "in_r²SCAN+rVV10": {"clean_wall_energy_mJ_per_m2": 257, "single_domain": {"lattice_Å": {"a": 3.104, "c": 4.973}, "change_of_polarisation_as_the_wall_passes_by_Berry_phases_µC_per_cm2": 269.7}, "deep_in_A": {"Si in place of Al": {"distances_to_the_nearest_counter_ions_Å": [1.77, 1.77, 1.77, 1.78, 3.1], "Bader_charge": 3.15}, "furthest_move_of_a_host_atom": "N, by 0.12 Å"}, "deep_in_B": {"Si in place of Al": {"distances_to_the_nearest_counter_ions_Å": [1.77, 1.77, 1.77, 1.78, 3.1], "Bader_charge": 3.15}, "furthest_move_of_a_host_atom": "N, by 0.12 Å"}, "at_the_lowest_of_the_wall's_places": {"Si in place of Al": {"distances_to_the_nearest_counter_ions_Å": [1.76, 1.76, 1.78, 1.78, 3.1], "Bader_charge": 3.16}, "furthest_move_of_a_host_atom": "N, by 0.11 Å"}}, "from_the_last_filled_level_to_the_first_empty_one_on_the_k-mesh_deep_in_A_deep_in_B_and_at_the_lowest_place_eV": {"about": "The charged sheet bends the bands across this cell, which can narrow these by 1 eV or more, and in a squat cell its images can widen them. So they're neither the crystal's gap nor a lone defect's level.", "r²SCAN+rVV10": [5.08, 5.08, 5.05], "HSE06": [5.83, 5.83, 5.8], "with_the_walls_and_no_defect": {"r²SCAN+rVV10": 5.18, "HSE06": 5.93}}, "structure_in_r²SCAN+rVV10": {"about": "The atoms within 3.9 Å of the defect at the lowest of the wall's places, in Å from it.", "atoms": ["Si 0.000 0.000 0.000", "N 0.560 -1.456 0.813", "N 0.560 1.457 0.813", "N -1.776 0.000 -0.004", "N 0.565 0.000 -1.686", "Al -2.460 -1.563 0.869", "Al -2.460 1.563 0.869", "Al -2.480 0.000 -1.817", "Al 2.512 0.000 -1.788", "Al 2.534 -1.541 0.858", "Al 2.535 1.541 0.858", "Al 0.002 3.104 -0.012", "Al 0.002 -3.104 -0.012", "N 3.105 0.000 -0.007", "Al 0.001 1.566 -2.683", "Al 0.001 -1.567 -2.683", "Al 0.673 1.538 2.748", "Al 0.673 -1.538 2.748", "N 0.093 0.000 3.612", "N -1.876 -3.099 -0.007", "N -1.876 3.099 -0.007", "N -1.887 1.550 -2.684", "N -1.887 -1.550 -2.684", "N 0.598 3.102 -1.793", "N 0.598 -3.103 -1.793"]}, "run_times": ["r²SCAN+rVV10 relaxation of the unit cell in our DFT code, with starts or steps proposed by the learned potential PET-MAD, and its Berry phases (4 atoms): 26 s on 8 vCPUs (AMD EPYC).", "r²SCAN+rVV10 relaxations and elastic bands of a clean wall in our DFT code, with starts or steps proposed by the learned potential PET-MAD (36 atoms): 259 s on 8 vCPUs (AMD EPYC).", "r²SCAN+rVV10 single points in our DFT code, with a search for lower electronic states (36 atoms): 39 s on 8 vCPUs (AMD EPYC).", "r²SCAN+rVV10 relaxations and elastic bands of the clean wall in the defect's cell, in our DFT code, with starts or steps proposed by the learned potential PET-MAD (432 atoms): 4,038 s on 32 vCPUs (AMD EPYC).", "r²SCAN+rVV10 relaxations of the defect with the wall at one place, in our DFT code, with starts or steps proposed by the learned potential PET-MAD, 6 runs (432 atoms): 254 to 367 s each on 16 vCPUs (AMD EPYC).", "r²SCAN+rVV10 relaxations in our DFT code, where the defect's forms at the wall's places differed, from each other's: 5 s on 16 vCPUs (AMD EPYC).", "r²SCAN+rVV10 elastic bands of one step of the wall, in our DFT code, with starts or steps proposed by the learned potential PET-MAD, 3 runs (432 atoms): 4,773 to 6,177 s each on 16 vCPUs (AMD EPYC).", "r²SCAN+rVV10 single points in our DFT code, with a search for lower electronic states, 2 runs (432 atoms): 626 to 911 s each on 16 vCPUs (AMD EPYC).", "r²SCAN relaxation of the unit cell in our DFT code, with starts or steps proposed by the learned potential PET-MAD, and its Berry phases (4 atoms): 22 s on 8 vCPUs (AMD EPYC).", "r²SCAN single points in our DFT code, with a search for lower electronic states, 2 runs (432 atoms): 438 to 811 s each on 16 vCPUs (AMD EPYC).", "PBEsol relaxation of the unit cell in our DFT code, with starts or steps proposed by the learned potential PET-MAD, and its Berry phases (4 atoms): 20 s on 8 vCPUs (AMD EPYC).", "PBEsol single points in our DFT code, with a search for lower electronic states, 2 runs (432 atoms): 320 to 589 s each on 16 vCPUs (AMD EPYC).", "LDA relaxation of the unit cell in our DFT code, with starts or steps proposed by the learned potential PET-MAD, and its Berry phases (4 atoms): 17 s on 8 vCPUs (AMD EPYC).", "LDA single points in our DFT code, with a search for lower electronic states, 2 runs (432 atoms): 318 to 674 s each on 16 vCPUs (AMD EPYC).", "HSE06 relaxation of the unit cell in our DFT code, with starts or steps proposed by the learned potential PET-MAD (4 atoms): 19 s on 8 vCPUs (AMD EPYC).", "HSE06 single points in our DFT code, with a search for lower electronic states, 2 runs (432 atoms): 184 to 312 s each on one H200."]}